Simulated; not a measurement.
{"formula": "PdPtF6", "space_group": "R-3", "property": "lattice thermal conductivity", "of": {"temperature_K": 600}, "method": {"name": "the phonons' Boltzmann equation with three-phonon, four-phonon and isotope scattering but none by spins, and wave-like tunnelling between branches, on forces from r²SCAN", "program": "The DFT code, phono3py 4.13 and FourPhonon 1.3, with our own scripts for the force constants", "known_error": "In our test of r²SCAN near 300 K on 7 crystals with such strongly damped phonons, it was typically a factor of 1.4 from the measured value, and mostly too low. None of those was a metal or a magnet, or held hydrogen."}, "notes": ["The conductivity is a mean over directions, for the perfect lattice as it is at 0 K, whether or not that survives to this temperature.", "The force constants were fitted to the forces in 170 randomly displaced supercells, with Born charges found by perturbation theory with PBEsol+U, on the crystal as relaxed in that, with a U of 3.5 eV on Pd.", "The forces are those of the ferromagnetic state that was calculated, at 0 K. Heat that the spins carry is left out, and so is their scattering of phonons. That scattering would lower the lattice's part, above all where the spins are disordered. In our test at 300 K, MnF₂, MnO and MnTe, and NiO and Fe₂O₃ with a U, came out at 0.7 to 1.4 times their measured conductivities, but Cr₂O₃ at 3.4 times.", "The strongest bonds set the cubic forces' share, which says little of a loosely held atom.", "The carriers' medians are weighted by the heat that each mode carries, and that of the free path needn't be the product of the other two. These medians follow whichever modes still carry the heat, so more scattering can raise them.", "Branches are counted from the lowest at each wavevector.", "The phonons' mesh has 1,089 wavevectors, and a listed mode's share of the heat is that of all its equivalent wavevectors together. The modes nearest Γ also stand for the longer waves that the mesh misses, so their shares, and those of the lowest frequencies, depend on the mesh. The four-phonon rates are sampled at random, so the lifetime and share of a mode that is scattered mostly that way can be far off.", "Tunnelling between branches is in the conductivity, and is left out of the shares of the heat and of the medians.", "The grains' walls are taken to scatter every phonon. The values by axis within one grain have the bulk crystal's tunnelling.", "The heat capacity and the diffusivity too are the vibrations' alone.", "Wavevectors q are in the reciprocal axes of the conventional cell.", "The values leave out spin–orbit coupling.", "The remaining notes are on the crystal's structure and ground state.", "With spin–orbit coupling a gap in r²SCAN is usually too narrow, so it needn't be nearer the real one than the gap without.", "r²SCAN can choose the wrong magnetic order, or give one to a crystal that really has none."], "caution": "Some of these results are doubtful; see the notes after them.", "values": {"conductivity_W_per_m_K": 4.2, "conductivity_by_axis_W_per_m_K": {"a": 3.7, "b": 3.7, "c": 5.2}, "isotopically_pure_conductivity_W_per_m_K": 4.2, "conductivity_in_100_nm_grains_W_per_m_K": 3.5, "conductivity_by_axis_within_one_100_nm_grain_W_per_m_K": {"a": 3.1, "b": 3.1, "c": 4.3}, "frequency_below_which_heat_is_carried_in_100_nm_grains_cm-1": {"50%": 59, "90%": 108}, "percent_of_heat_by_the_lowest_three_branches_in_100_nm_grains": 88, "lattice_thermal_diffusivity_mm2_per_s": 1.4, "isochoric_heat_capacity_MJ_per_m3_K": 3.0, "heat_carriers": {"median_free_path_nm": 14, "median_speed_km_per_s": 2.7, "median_lifetime_ps": 5.0, "percent_of_heat_capacity_that_carries_half_the_heat": 2.3}, "frequency_below_which_heat_is_carried_cm-1": {"50%": 53, "90%": 97}, "percent_of_heat_by_frequency_cm-1": {"0 to 20": 13, "20 to 40": 22, "40 to 60": 23, "60 to 80": 21, "80 to 100": 11, "100 to 120": 3, "120 to 140": 2, "over 140": 5}, "percent_of_heat_by_branch": {"1": 34, "2": 33, "3": 22, "4": 2, "5": 1, "6": 2, "7 to 24": 5}, "modes_that_carry_the_most_heat": [{"branch": 1, "at": "q = (1/11, 0, 0)", "equivalent_wavevectors": 6, "frequency_cm-1": 12, "speed_km_per_s": 2.7, "lifetime_ps": 54, "percent_of_heat": 3.7}, {"branch": 2, "at": "q = (1/11, 0, 0)", "equivalent_wavevectors": 6, "frequency_cm-1": 16, "speed_km_per_s": 3.4, "lifetime_ps": 30, "percent_of_heat": 3.2}, {"branch": 3, "at": "q = (1/11, 0, 0)", "equivalent_wavevectors": 6, "frequency_cm-1": 23, "speed_km_per_s": 3.9, "lifetime_ps": 18, "percent_of_heat": 2.6}, {"branch": 2, "at": "q = (0, 1/11, 1/3)", "equivalent_wavevectors": 6, "frequency_cm-1": 19, "speed_km_per_s": 2.7, "lifetime_ps": 28, "percent_of_heat": 1.9}, {"branch": 1, "at": "q = (0, 1/11, 1/3)", "equivalent_wavevectors": 6, "frequency_cm-1": 16, "speed_km_per_s": 2.1, "lifetime_ps": 38, "percent_of_heat": 1.6}, {"branch": 3, "at": "q = (1/11, 0, 1/3)", "equivalent_wavevectors": 6, "frequency_cm-1": 37, "speed_km_per_s": 3.7, "lifetime_ps": 8.2, "percent_of_heat": 1.0}, {"branch": 1, "at": "q = (2/11, 0, 0)", "equivalent_wavevectors": 6, "frequency_cm-1": 25, "speed_km_per_s": 2.8, "lifetime_ps": 17, "percent_of_heat": 0.9}, {"branch": 3, "at": "q = (0, 1/11, 1/3)", "equivalent_wavevectors": 6, "frequency_cm-1": 43, "speed_km_per_s": 4.2, "lifetime_ps": 5.7, "percent_of_heat": 0.9}], "heat_capacity_weighted_anharmonic_linewidth_percent_of_frequency": 6.9, "cubic_forces_at_classical_thermal_displacements_percent_of_harmonic": 25, "four_phonon_percent_of_heat_carrying_phonons_scattering": 21, "tunnelling_percent_of_conductivity": 9}, "structure": {"cell": {"a": 5.04, "c": 14.29}, "sites": [["Pd", "3a", 0, 0, 0], ["Pt", "3b", 0, 0, 0.5], ["F", "18f", 0.0099, 0.319, 0.4206]], "relaxed_in": "r²SCAN", "starting_structure": "a measured one from the Crystallography Open Database"}, "ground_state": {"method": "r²SCAN", "program": "dft", "energy_above_hull_meV_per_atom": 0, "magnetic_order": "ferromagnetic"}, "notes_on_the_results": {"notes": ["The conductivity would be 26% higher without four-phonon scattering, and unchanged in the relaxation-time approximation.", "Our own correction for the longest sound waves, which phono3py's mesh samples poorly, gives 7% of the conductivity.", "Tunnelling isn't calculated again for the mean values without four-phonon scattering, with one isotope of each element and in grains, but is held at 0.39 W/(m K).", "By the fitted force constants, the lowest optical mode at Γ is 136 cm⁻¹, with 100% of its kinetic energy on F; and the lowest mode of the waves that double the cell, at q = (0, 1/2, 1), is 61 cm⁻¹, with 51% of its kinetic energy on Pt, 27% on Pd and 22% on F.", "At 600 K its phonons are strongly damped. Heat then also shifts their frequencies, which is left out, and can change the value by a third or more.", "A separate calculation of its harmonic spectrum, by frozen waves, found no imaginary mode at its own wavevectors.", "The remaining notes are on the crystal's structure and ground state.", "Without a U, the gap in r²SCAN of a compound with moments on an open d shell can be several times too narrow."]}, "run_times": {"this_property": ["Drawing of randomly displaced supercells: 1 s on 4 vCPUs (Intel Xeon).", "r²SCAN single point, 158 runs (spin-polarised): from 8 s (24 atoms, 24 k-points) to 44 s (40 atoms, 40 k-points) on 16 vCPUs, summing to 40 min.", "r²SCAN single point, 16 runs (24 atoms, 18 k-points, spin-polarised): 19 to 25 s each on 4 vCPUs (AMD EPYC), summing to 5.9 min.", "PBEsol+U single point, 2 runs (8 atoms, spin-polarised): 7 s (98 k-points) and 15 s (432 k-points) on 4 vCPUs (AMD EPYC).", "PBEsol+U relaxation (8 atoms, 98 k-points, spin-polarised, 7 steps): 14 s on 4 vCPUs (AMD EPYC).", "PBEsol+U single point with band energies, 2 runs (8 atoms, 432 k-points, spin-polarised): 9 s (bands at 10 k-points) and 18 s (bands at 91 k-points) on 4 vCPUs (AMD EPYC).", "PBEsol+U DFPT permittivity and Born charges with their ground state (8 atoms, 162 k-points, 648-point k-mesh for the field's response in a reduced basis, 3,240-point k-mesh for the sum of the electric susceptibility, spin-polarised): 4.1 min on 16 vCPUs (AMD EPYC).", "phono3py and FourPhonon, phonon Boltzmann transport with three-phonon scattering and randomly sampled four-phonon processes, after a fit of force constants to given forces (8 atoms, 1,089 three-phonon q-points): 3.3 min on 16 vCPUs (AMD EPYC).", "Together these used 13 vCPU-hours."]}}